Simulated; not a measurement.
{"formula": "B4C", "space_group": "Cm", "property": "the electronic and static permittivities, Born charges and optical vibrations at Γ", "method": {"name": "the dielectric response, starting from the crystal as relaxed in PBEsol", "program": "our DFT code", "run_in": "PBEsol", "as_run": ["Our DFT code calculated the response to a field and the vibrations at Γ by perturbation theory in PBEsol, for the relaxed crystal. The k-mesh may be coarse for the vibrations. It wasn't refined further, since a small error in their forces would change the static permittivity by under 4%."], "by_quantity": ["birefringence: PBEsol, of the electrons alone, at long wavelengths; in size", "refractive index: PBEsol, of the electrons alone, at long wavelengths"], "in_general": "Perturbation theory gives the electronic permittivity and, except in most magnets, the Born charges. Where it can't take the ground state's functional, another stands in. Harmonic vibrations give the ions' part. Against measurements, r²SCAN's electronic permittivity was typically 5% off (HSE06's 2%), at worst 31% high or 66% low, and the top frequency 3%. Across 120 crystals, r²SCAN's static permittivity was typically 4% off below 20, and 21% above. Our DFT code gives the electrons' response and force constants. A repeat uses VASP. Our own scripts take slopes where runs give only forces or Berry phases, impose symmetry and sum rules, find the modes, and apply Gonze and Lee's formulas.", "caveats": ["Real boron carbide has mostly B₁₁C icosahedra and C–B–C chains, and is rhombohedral because the C takes different places in different icosahedra. In this ordered monoclinic model it always takes the same."]}, "caution": "Some of these results are doubtful; see the notes after them.", "values": {"electronic_permittivity": 7.13, "static_permittivity": 8.4, "refractive_index": 2.67, "birefringence": 0.037, "lowest_optical_vibration_at_Γ_in_cm⁻¹": 351, "highest_vibration_at_Γ_without_the_longitudinal_shift_in_cm⁻¹": 1591, "highest_vibration_at_Γ_with_the_longitudinal_shift_in_cm⁻¹": 1620}, "structure": {"cell": {"a": 8.742, "b": 5.58, "c": 5.027, "beta": 118.74}, "sites": [["B", "2a", 0, 0, 0], ["B", "2a", 0.1847, 0, 0.6575], ["B", "2a", 0.3825, 0, 0.631], ["B", "2a", 0.6933, 0, 0.8069], ["B", "4b", 0.0245, 0.1625, 0.3246], ["B", "4b", 0.1323, 0.2568, 0.1179], ["B", "4b", 0.2503, 0.2545, 0.5142], ["B", "4b", 0.3559, 0.1609, 0.3031], ["C", "2a", 0.1963, 0, 0.9948], ["C", "2a", 0.5714, 0, 0.9227], ["C", "2a", 0.8186, 0, 0.7004]], "relaxed_in": "PBEsol", "starting_structure": "a calculated one from the Materials Project"}, "notes_on_the_results": {"notes": ["Our DFT code calculated the response to a field and the vibrations at Γ by perturbation theory in PBEsol, for the relaxed crystal. The k-mesh may be coarse for the vibrations. It wasn't refined further, since a small error in their forces would change the static permittivity by under 4%.", "Electronic permittivity ε∞, with the ions held: 7.20 along b, and from 7.00 to 7.20 in the plane of a and c, with a mean of 7.13. Well below the gap and above the vibrations, the mean gives a refractive index of 2.670, and the birefringence is 0.037.", "Born charges in e, as means over directions, with their range over an element's sites: B −0.20 to +2.47, C −1.86 to −0.67.", "Static permittivity, with the ions free and the cell held: 8.89 along b, and from 7.60 to 8.73 in the plane of a and c, with a mean of 8.41. Of the 1.28 that the ions add to the mean, 0.38 comes from the vibration at 351 cm⁻¹ (kinetic energy 94% B) and 0.37 from that at 388 cm⁻¹ (98% B). The polar vibrations' mean frequency, weighted by what each adds and taken over inverse squares, is 454 cm⁻¹.", "Optical vibrations at Γ, without the longitudinal shift, run from 351 to 1591 cm⁻¹, and number 42. The lowest one's kinetic energy is 94% B, and the highest one's 64% B and 36% C. With the field that a long polar wave brings, the highest frequency in any direction is 1620 cm⁻¹."]}, "run_times": {"this_calculation": ["Our DFT code, PBEsol DFPT Γ-point phonons, permittivity and Born charges with their ground state (15 atoms, 80 k-points, 96-point k-mesh for the field's response in a reduced basis): 2.0 min on 16 vCPUs (AMD EPYC)."]}}